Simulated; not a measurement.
{"formula": "Tl2Mn3Br8", "space_group": "C2/m", "property": "relaxed structure and formation energy", "method": {"name": "r²SCAN+U+rVV10 (U = 1.7 eV on Mn)", "program": "our DFT code", "known_error": "On oxides and halides with a U in our tests, it missed measured formation enthalpies by 0.03 eV per atom and volumes by 2% on average. Its competing phases and elements may have used any of our builds. Put on one zero, their energies agreed within 0.13 meV per atom in nine of ten, but about one magnetic run in fifty ended in another state."}, "notes": ["A learned potential took the relaxation's first steps, and DFT finished it. No distortion of lower symmetry was looked for, except any that an order of spins or orbitals brings, so the crystal may be unstable against one.", "The values with spin–orbit coupling rest on a further run, with no atom moved and the spins started along c. All the others leave it out. In our tests on six compounds, our DFT code and VASP differed by 0.01 eV per atom on average in the coupling's effect on the formation energy.", "The hull is built from a list of measured and predicted phases of these elements, in the same method. Most of those were relaxed by a learned potential and then loosely by DFT, which in a few left the potential's cell as it was.", "The energies of the metals with a U, and of O₂, F₂ and Cl₂, each have a shift that is fitted to measured formation enthalpies.", "A label such as Mn1 counts that element's sites, in the structure's order.", "The formation energy is relative to hcp Tl, Mn's fitted energy and solid Br₂.", "Our list of phases has no other structure of this formula, so none was compared.", "Its gap is called direct or indirect in the zone of the magnetic cell, which is twice as large as the crystal's primitive cell and folds its bands.", "In our tests on five chlorides and bromides, the gap in r²SCAN with a U was up to 1.5 eV too narrow.", "With spin–orbit coupling a gap in r²SCAN+U+rVV10 is usually too narrow, so it needn't be nearer the real one than the gap without.", "r²SCAN+U+rVV10 can choose the wrong magnetic order, or give one to a crystal that really has none."], "values": {"formation_energy_eV_per_atom": -1.133, "energy_above_hull_meV_per_atom": 49, "band_gap_eV": 3.68, "gap_is_direct": false, "least_direct_gap_eV": 3.75, "density_g_per_cm3": 4.91, "volume_Å3_per_atom": 31.56, "magnetic_order": "antiferromagnetic", "kind_of_order_is_decided_in_this_method": true, "net_moment_μB_per_formula_unit": 0.0, "formation_energy_with_spin_orbit_eV_per_atom": -1.103, "band_gap_with_spin_orbit_eV": 3.44, "dimensions_of_bonding": 3, "is_polar": false, "nearest_neighbours_Å": {"Mn–Br": 2.65, "Tl–Br": 3.22}, "neighbours": {"Tl": "6 Br at 3.22 to 3.33 Å [TlBr₆ trigonal prism]", "Mn1": "6 Br (4 at 2.66 and 2 at 2.73 Å) [MnBr₆ octahedron, angles 86 to 94°]", "Mn2": "6 Br (2 at 2.65, 2 at 2.69 and 2 at 2.79 Å) [MnBr₆ octahedron, angles 84 to 96°]", "Br1": "3 Mn (1 at 2.73 and 2 at 2.79 Å) and 1 Tl at 3.32 Å", "Br2": "2 Mn at 2.65 Å (91° apart) and 1 Tl at 3.22 Å", "Br3": "2 Mn at 2.66 and 2.69 Å (97° apart) and 2 Tl at 3.23 and 3.33 Å"}, "shortest_distances_of_other_pairs_Å": {"Mn–Mn": 3.77}, "lowest_mixture_of_other_formulas": [{"formula": "TlMnBr3", "space_group": "Pnma", "share_of_atoms": 0.769, "formation_energy_eV_per_atom": -1.159, "structure_is_by_analogy": true}, {"formula": "MnBr2", "space_group": "P-3m1", "share_of_atoms": 0.231, "formation_energy_eV_per_atom": -1.259, "structure_is_from": "the Materials Project"}], "energy_above_that_mixture_meV_per_atom": 49}, "structure": {"cell": {"a": 15.864, "b": 7.86, "c": 6.881, "beta": 106.99}, "sites": [["Tl", "4i", 0.2601, 0, 0.8335], ["Mn", "2a", 0, 0, 0], ["Mn", "4h", 0, 0.2603, 0.5], ["Br", "4i", 0.0993, 0, 0.3977], ["Br", "4i", 0.3916, 0, 0.5539], ["Br", "8j", 0.096, 0.2396, 0.8918]], "relaxed_in": "r²SCAN+U+rVV10 (U = 1.7 eV on Mn)", "before_relaxation": {"source": "a calculated one from the Alexandria database", "space_group": "C2/m", "cell": {"a": 16.089, "b": 8.021, "c": 6.96, "beta": 107.15}, "sites": [["Tl", "4i", 0.2641, 0, 0.833], ["Mn", "2a", 0, 0, 0], ["Mn", "4h", 0, 0.2592, 0.5], ["Br", "4i", 0.0968, 0, 0.3968], ["Br", "4i", 0.3954, 0, 0.5516], ["Br", "8j", 0.0952, 0.2329, 0.8887]]}}, "notes_on_the_results": {"notes": ["Through its 6 Br, Tl shares edges with 2 Tl and 3 Mn, and corners with 7 Mn. Through its 6 Br, Mn1 shares edges with 2 Tl and 4 Mn, and corners with 6 Tl. Through its 6 Br, Mn2 shares edges with 2 Tl and 4 Mn, and corners with 4 Tl.", "The relaxed crystal is itself among the listed phases, one from Alexandria.", "Occupations of the d shells' natural orbitals, out of 1 for each spin, with U = 1.7 eV on Mn: Mn1, majority 1.00 × 4, 0.99 and minority 0.11, 0.09, 0.03, 0.02 × 2; Mn2, majority 1.00 × 5 and minority 0.10, 0.09, 0.03, 0.02 × 2."]}, "run_times": {"relaxation_and_ground_state": ["The learned potential PET-OMat, first guess at the structure, which DFT may not use (13 atoms): 6 s on 4 vCPUs (AMD EPYC).", "Our DFT code, r²SCAN+U+rVV10 single point, 5 runs (13 atoms, spin-polarised): from 6 s (16 k-points, light settings) to 11 s (24 k-points) on 4 vCPUs, summing to 42 s.", "Our DFT code, r²SCAN+U+rVV10 single point, 10 runs (spin-polarised, light settings): from 4 s (13 atoms, 36 k-points) to 12 s (26 atoms, 18 k-points) on 16 vCPUs, summing to 75 s.", "Our DFT code, r²SCAN+U+rVV10 relaxation, 5 runs (spin-polarised): from 8 s (13 atoms, 24 k-points, 6 steps) to 49 s (26 atoms, 64 k-points, 4 steps) on 16 vCPUs, summing to 94 s.", "Our DFT code, r²SCAN+U+rVV10 single point with band energies, 4 runs (26 atoms, spin-polarised): from 24 s (12 k-points, bands at 16 k-points) to 48 s (64 k-points, bands at 60 k-points) on 16 vCPUs, summing to 2.3 min.", "Our DFT code, r²SCAN+U+rVV10+SOC single point with band energies, 2 runs (26 atoms, 12 k-points): 36 s (with a search for the band edges over many further k-points) and 1.7 min (bands at 16 k-points) on 16 vCPUs (Intel Xeon).", "Together these used 2.0 vCPU-hours."]}}